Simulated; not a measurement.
{"formula": "Ba2MgPt3Sn4", "space_group": "P-4m2", "property": "optical response and colour of a metal", "method": {"name": "r²SCAN", "program": "dft", "known_error": "In our tests on 21 metals, its reflectance near 633 nm missed the measured one by 4 percentage points in the median, but by 19 to 28 in copper, TiN and AuAl₂, and in an earlier test by 38 in VN."}, "notes": ["The spectrum is that of independent particles, without local fields or spin–orbit coupling. The free electrons' damping isn't calculated, but taken as 0.1 eV. The transitions between bands are smeared by 0.1 eV, and their lifetimes, which would smooth peaks and dips, are left out.", "A reflectance is a flat surface's at normal incidence, and the colour is that of its mirror reflection in daylight. They and ε are means over polarisations. The film is free-standing and has that mean ε, and the sunlight is AM1.5G. The sphere is far smaller than the wavelength, and a value for a range is a mean over photon energy.", "The lowest plasmon is taken as the first energy at which ε₁ rises through zero with an ε₂ under 2, or under 5 if that zero is sharp. The strongest peak of energy loss can lie far higher. Over 8 eV ε₁ often grazes zero, so the plasmon can be many eV wide, and another zero could have counted. Its energy hasn't been tested against measurement."], "values": {"unscreened_plasma_energy_of_free_electrons_eV": 4.28, "least_unscreened_plasma_energy_over_polarisations_eV": 3.51, "polarisation_of_plasmon_and_onset": "across c", "lowest_plasmon_eV": 11.72, "interband_onset_eV": null, "reflectance_percent": {"450 nm": 35, "550 nm": 50, "633 nm": 56, "650 nm": 57}, "permittivity_at_633_nm": {"ε1": -5.0, "ε2": 12}, "interband_ε2": {"0.5 eV": 50, "0.75 eV": 31, "1 eV": 22, "1.25 eV": 19, "1.5 eV": 19, "2 eV": 12, "3 eV": 7.9, "5 eV": 6.9}, "plasmonic_quality_−ε1/ε2_at_633_nm": 0.41, "colour_CIELAB": {"L*": 76, "a*": 0, "b*": 16, "C*": 16}, "sunlight_absorbed_by_an_opaque_piece_percent": 43, "daylight_through_a_10_nm_film_percent": 40, "width_of_hyperbolic_range_eV": 0.0, "absorption_of_a_small_sphere_in_water_um2_per_um3": {"400 to 700 nm": 26, "700 to 1350 nm": 7.2}, "mean_interband_ε2_from_800_to_2500_nm": 26}, "structure": {"cell": {"a": 4.735, "c": 11.164}, "sites": [["Ba", "2g", 0, 0.5, 0.2519], ["Mg", "1a", 0, 0, 0], ["Pt", "1b", 0.5, 0.5, 0], ["Pt", "2g", 0, 0.5, 0.619], ["Sn", "1c", 0.5, 0.5, 0.5], ["Sn", "1d", 0, 0, 0.5], ["Sn", "2g", 0, 0.5, 0.8627]], "relaxed_in": "r²SCAN", "starting_structure": "a calculated one from the Alexandria database"}, "ground_state": {"method": "r²SCAN", "program": "dft", "energy_above_hull_meV_per_atom": 55, "magnetic_order": "none"}, "notes_on_the_results": {"notes": ["The free electrons' plasma energy is 4.28 eV (4.6 across c and 3.5 along c). The plasmon is given for light polarised across c, where the crystal conducts best. That polarisation's ε₁ first rises through zero at 2.78 eV, but with an ε₂ of 8.3 that is too damped to count as a plasmon. The lowest zero that is sharp, or has little loss, is the plasmon at 11.72 eV.", "For light polarised across c, the ε₂ of the transitions between bands is already over 1 at 0.3 eV, the lowest energy that is looked at, so no onset is given. A clear window, in which it stays under 1 just above the plasmon, is looked for only where the plasmon lies under 5 eV.", "At 633 nm, depending on the polarisation, it reflects 54% across c and 60% along c, a contrast of 7 points by the unrounded values.", "Between 0.5 and 5 eV, a small sphere of it in water absorbs with its most prominent peak at 2.57 eV, where its cross-section for each volume is 33 μm² per μm³ and ε is −0.75 + 5.1i for the polarisation that absorbs most. By 5 eV that cross-section has risen further, to 61. The sphere's plasmon needs ε₁ near −3.5 and a small ε₂.", "From 4.36 eV to 5.27 eV, ε₁ is negative for one polarisation and positive for another, and that is the widest of several such stretches. But to count as hyperbolic it has to be larger in size than ε₂ in both, and no such range is 0.05 eV wide. Within that stretch it comes nearest at 4.84 eV, where ε is 0.74 + 6.6i across c and −0.91 + 7.5i along c."]}, "run_times": {"this_property": ["r²SCAN single point with independent-particle optics (10 atoms, 256 k-points, 128-point k-mesh for the optics, 168 bands, k·p interpolation between the k-points): 3.5 min on 4 vCPUs (Intel Xeon)."]}}